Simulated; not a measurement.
{"material": "amorphous SiO₂/largely crystalline HfO₂ with an oxide layer of 75% Zr and 25% La", "family": "dipole layers between amorphous silica and largely crystalline hafnia", "design": {"dopant": "La", "codopant": "Zr", "share": 75}, "added_cations_1e14_per_cm2": {"La": 1.81, "Zr": 5.44}, "method": "Learned potentials made this structure. NEP89 quenched the two films, and PET-MAD relaxed them, and then, with every mass set to 25 u, melted the middle of the stack at 5000 K, held it at 3200 K for 4.5 ps, cooled it to 1400 K in 9 ps and then to 100 K, and relaxed it. r²SCAN at 500 eV (PAW, Γ point, dipole correction) then relaxed it for up to 12 steps, towards 0.12 eV/Å. Atoms tagged 0 stayed where the potentials put them, and those tagged 2 moved as one body. The undoped stacks' and crystalline oxides' values were calculated beforehand in the DFT code, with the same PAW files. A threshold shift is the vacuum step of a blank, which is the same stack with a layer of HfO₂, less this stack's.", "check_against_measurements": "This method missed its check: for six elements, differences between mean shifts were 0.32 V off, where 0.25 was allowed and predicting no change gives 0.44. That supports a large change's direction, and not its size. The other quantities are unchecked. No measured shift was compared for Zr.", "limits": "There is no silicon channel, gate metal or fixed charge, and the layer was put at the interface by hand. The potentials have no explicit long-range electrostatics. PET-MAD's energies favour large dipoles more than r²SCAN's do, so it probably exaggerates differences between layers. The slab's free faces can set its gap. The melt's height is fixed by an assumed volume for each oxide, which the added thickness mostly repeats.", "note": "This is one small glass. Its step scatters from glass to glass by 0.6 to 1.2 V, depending on the layer, so only the mean of many is a prediction. A state's shares are as the DFT code divides it among the atoms, and another division would give other shares.", "zero_of_the_shifts": "The blank only adds HfO₂ to HfO₂, which should shift nothing, yet its vacuum step lies 0.26 ± 0.05 V from that of the stack with no layer, for an unknown cause. So the zero of these shifts is unsure by about that much, and those from the blank were mostly more negative than the measured ones. This layer's mean shift is negative from the blank and positive from the stack with no layer, so the calculation doesn't show which way it moves a threshold.", "threshold_shift_of_all_cells_V": {"mean": -0.254, "standard_error": 0.067, "cells": 128, "mean_from_the_stack_with_no_layer": 0.01}, "r2SCAN": {"vacuum_step_hafnia_less_silica_eV": -1.515, "slab_gap_eV": 4.241, "highest_filled_state_shares": {"O": 0.94, "Si": 0.02, "Hf": 0.0, "La": 0.0, "Zr": 0.04}, "lowest_empty_state_shares": {"O": 0.39, "Si": 0.0, "Hf": 0.61, "La": 0.0, "Zr": 0.0}, "threshold_shift_V": 0.22, "largest_force_left_eV_per_angstrom": 0.547, "dopants": {"La": {"effective_coordination_number": 4.74, "oxygen_bond_angstrom": 2.406, "share_of_its_oxygens_on_Si": 0.55, "share_of_its_oxygens_on_Hf": 0.55}, "Zr": {"effective_coordination_number": 4.95, "oxygen_bond_angstrom": 2.065, "share_of_its_oxygens_on_Si": 0.41, "share_of_its_oxygens_on_Hf": 0.52}}, "Si_O_Si_bridges": 42, "oxygens_on_one_Si": 13, "O_O_bonds": 0}, "structure_from_the_learned_potentials": {"cell_angstrom": [10.5, 10.5, 29.0], "elements": "O O Si O O O O Si O O O Si O O O Si O Si Si O O O O O O O Si O Si Si O O O Si O O Si O Si O Si O O O O Si O O Si O Si O O O O Si O O Si O O Si Si O O Si Si O Si Si O O O O Hf O O O O O O O O O Hf Hf O Hf Hf O O Hf O Hf O O O Hf O Hf Hf O O O O O O Hf Hf O O O Hf Hf O O Hf O Hf O O Hf O O O Hf O O O O Hf Hf O Hf O O O Hf O O O O Hf Hf O La O O Zr O La Zr Zr O Zr O Zr O O O O O Zr O O O O", "tags": "10001001100001100100101100100110101011111001100111110011100001001111001122121112221222121112211211212121222122111212121122221221111222112111212111111111111111111111111", "positions_angstrom": [[6.47, 9.16, 9.869], [10.329, 9.98, 5.47], [3.38, 1.358, 6.174], [6.757, 5.049, 8.367], [0.752, 9.255, 9.935], [6.169, 8.656, 5.67], [4.841, 9.188, 7.853], [3.996, 8.671, 11.894], [10.014, 5.259, 13.407], [3.032, 5.545, 5.245], [8.821, 7.913, 5.546], [7.364, 7.682, 6.214], [7.902, 3.769, 6.398], [8.555, 7.632, 10.196], [3.197, 2.206, 10.521], [0.332, 0.782, 6.289], [10.494, 8.426, 7.579], [4.125, 2.104, 9.203], [10.331, 9.633, 8.668], [9.469, 2.91, 8.395], [9.559, 4.098, 10.96], [4.723, 3.605, 8.995], [5.699, 5.335, 10.789], [5.275, 0.938, 9.445], [10.488, 4.592, 6.69], [1.016, 7.548, 5.28], [10.315, 3.354, 9.714], [3.54, 8.05, 5.908], [9.413, 3.357, 6.834], [4.796, 5.908, 14.862], [4.442, 0.671, 15.111], [0.295, 0.471, 7.892], [0.373, 1.972, 10.415], [10.304, 8.426, 5.948], [5.142, 7.552, 11.923], [1.853, 0.997, 5.853], [0.917, 8.886, 11.499], [3.494, 6.771, 14.468], [5.452, 10.184, 14.313], [8.088, 3.5, 13.166], [10.343, 1.318, 11.816], [9.912, 2.078, 5.966], [6.963, 6.157, 5.91], [6.917, 3.071, 10.369], [0.899, 4.454, 9.16], [3.625, 4.202, 6.012], [1.872, 6.428, 7.411], [2.39, 8.292, 11.94], [7.795, 8.596, 9.18], [4.027, 9.447, 10.477], [6.091, 4.246, 9.635], [0.657, 10.4, 12.215], [3.558, 1.579, 7.78], [3.666, 2.724, 5.322], [6.508, 0.474, 13.392], [5.112, 9.829, 9.332], [4.181, 9.543, 13.297], [4.324, 0.111, 5.706], [2.386, 6.914, 5.927], [5.187, 4.408, 6.379], [7.48, 7.823, 7.813], [8.778, 7.59, 11.806], [4.714, 9.126, 6.251], [2.556, 3.998, 7.235], [10.461, 7.595, 11.855], [9.563, 3.979, 12.588], [6.09, 6.23, 12.076], [4.356, 4.384, 15.188], [6.7, 4.818, 6.756], [1.29, 4.928, 7.647], [7.715, 6.39, 12.17], [8.772, 9.869, 8.977], [6.279, 5.712, 23.69], [1.029, 8.466, 21.93], [2.715, 3.244, 18.531], [1.02, 5.739, 21.738], [2.481, 5.004, 12.375], [4.758, 9.641, 18.047], [8.012, 4.725, 17.92], [4.533, 8.468, 21.918], [4.531, 0.493, 21.733], [6.279, 0.462, 23.686], [6.22, 1.745, 19.796], [2.776, 5.714, 23.684], [9.782, 9.586, 22.227], [8.027, 1.749, 23.323], [4.615, 1.974, 17.888], [8.028, 6.998, 23.32], [1.146, 0.514, 19.65], [9.21, 8.022, 16.336], [4.281, 7.176, 17.76], [4.529, 1.751, 23.317], [4.528, 3.217, 21.928], [4.609, 0.515, 19.539], [6.331, 4.589, 20.062], [9.779, 8.151, 23.755], [9.748, 3.316, 16.111], [7.84, 0.361, 19.585], [6.277, 8.153, 23.742], [4.552, 5.987, 19.457], [4.528, 7.003, 23.312], [0.686, 0.586, 15.09], [6.276, 2.903, 23.751], [8.311, 2.106, 18.559], [1.025, 3.214, 21.927], [9.776, 5.709, 23.69], [8.035, 8.463, 21.93], [9.834, 8.564, 18.114], [9.774, 4.333, 22.22], [9.775, 2.901, 23.748], [2.486, 2.606, 16.565], [2.808, 9.154, 16.259], [7.999, 5.868, 19.639], [2.775, 4.334, 22.22], [1.05, 7.331, 18.017], [2.782, 8.153, 23.741], [2.207, 9.871, 14.648], [9.782, 0.461, 23.699], [9.782, 3.47, 18.138], [2.728, 4.571, 20.11], [2.776, 2.902, 23.747], [2.782, 9.586, 22.216], [8.034, 0.487, 21.742], [4.53, 5.738, 21.735], [0.997, 8.367, 14.254], [1.027, 1.75, 23.319], [2.783, 0.462, 23.684], [6.23, 9.787, 20.189], [5.97, 6.459, 15.902], [6.469, 7.012, 18.978], [6.333, 3.205, 18.413], [6.279, 4.334, 22.222], [8.025, 3.21, 21.927], [1.026, 7.0, 23.319], [9.567, 7.132, 19.539], [1.101, 4.583, 18.118], [8.026, 5.737, 21.738], [1.064, 5.978, 19.561], [4.5, 4.4, 18.235], [2.806, 9.737, 19.966], [1.024, 0.491, 21.738], [0.681, 2.155, 18.688], [6.285, 9.586, 22.216], [5.989, 8.246, 17.27], [8.774, 1.082, 11.843], [9.244, 9.523, 14.698], [0.92, 9.855, 18.053], [2.828, 7.037, 19.798], [4.453, 2.529, 15.851], [1.489, 4.705, 14.993], [7.801, 4.746, 15.381], [1.059, 2.764, 15.129], [1.62, 6.169, 13.758], [8.417, 8.765, 12.804], [2.748, 8.502, 18.163], [0.069, 2.613, 12.918], [3.317, 3.195, 12.296], [6.171, 9.189, 15.375], [2.619, 2.202, 13.847], [5.204, 2.876, 12.675], [9.737, 4.562, 20.017], [7.848, 9.473, 18.085], [6.972, 2.096, 12.146], [5.765, 5.608, 13.527], [6.44, 3.085, 16.337], [2.897, 1.72, 19.806], [9.746, 10.064, 20.023]]}, "structure_after_r2SCAN": {"cell_angstrom": [10.5, 10.5, 29.0], "elements": "O O Si O O O O Si O O O Si O O O Si O Si Si O O O O O O O Si O Si Si O O O Si O O Si O Si O Si O O O O Si O O Si O Si O O O O Si O O Si O O Si Si O O Si Si O Si Si O O O O Hf O O O O O O O O O Hf Hf O Hf Hf O O Hf O Hf O O O Hf O Hf Hf O O O O O O Hf Hf O O O Hf Hf O O Hf O Hf O O Hf O O O Hf O O O O Hf Hf O Hf O O O Hf O O O O Hf Hf O La O O Zr O La Zr Zr O Zr O Zr O O O O O Zr O O O O", "tags": "10001001100001100100101100100110101011111001100111110011100001001111001122121112221222121112211211212121222122111212121122221221111222112111212111111111111111111111111", "positions_angstrom": [[6.472, 9.193, 9.873], [10.329, 9.98, 5.47], [3.38, 1.358, 6.174], [6.757, 5.049, 8.367], [0.481, 9.242, 10.104], [6.169, 8.656, 5.67], [4.841, 9.188, 7.853], [3.821, 8.628, 11.685], [9.704, 5.285, 13.32], [3.032, 5.545, 5.245], [8.821, 7.913, 5.546], [7.364, 7.682, 6.214], [7.902, 3.769, 6.398], [8.492, 7.513, 10.087], [3.132, 2.228, 10.472], [0.332, 0.782, 6.289], [10.494, 8.426, 7.579], [4.113, 2.114, 9.195], [10.331, 9.633, 8.668], [9.469, 2.91, 8.395], [9.395, 4.227, 10.822], [4.723, 3.605, 8.995], [5.676, 5.345, 10.712], [5.274, 0.963, 9.491], [10.488, 4.592, 6.69], [1.016, 7.548, 5.28], [10.268, 3.455, 9.681], [3.54, 8.05, 5.908], [9.413, 3.357, 6.834], [4.424, 5.87, 14.565], [4.132, 0.624, 14.879], [0.295, 0.471, 7.892], [0.323, 2.101, 10.383], [10.304, 8.426, 5.948], [5.045, 7.595, 11.778], [1.853, 0.997, 5.853], [0.778, 8.838, 11.727], [3.206, 6.802, 14.124], [5.148, 10.138, 14.083], [7.857, 3.482, 12.963], [10.312, 1.412, 11.756], [9.912, 2.078, 5.966], [6.963, 6.157, 5.91], [6.919, 3.057, 10.282], [0.886, 4.519, 9.163], [3.625, 4.202, 6.012], [1.872, 6.428, 7.411], [2.301, 8.119, 11.626], [7.788, 8.604, 9.164], [3.932, 9.455, 10.313], [6.082, 4.248, 9.595], [0.796, 10.66, 12.1], [3.558, 1.579, 7.78], [3.666, 2.724, 5.322], [6.388, 0.374, 13.325], [5.117, 9.845, 9.307], [3.96, 9.601, 13.009], [4.324, 0.111, 5.706], [2.386, 6.914, 5.927], [5.187, 4.408, 6.379], [7.48, 7.823, 7.813], [8.794, 7.485, 11.67], [4.714, 9.126, 6.251], [2.556, 3.998, 7.235], [10.449, 7.252, 11.732], [9.31, 4.044, 12.428], [5.983, 6.3, 11.958], [3.914, 4.324, 14.646], [6.7, 4.818, 6.756], [1.29, 4.928, 7.647], [7.577, 6.5, 12.202], [8.739, 9.874, 8.898], [5.711, 5.672, 23.298], [0.461, 8.426, 21.537], [2.179, 3.23, 18.197], [0.453, 5.699, 21.346], [2.246, 4.943, 12.123], [4.186, 9.63, 17.647], [7.482, 4.702, 17.579], [3.965, 8.428, 21.525], [3.964, 0.453, 21.34], [5.711, 0.422, 23.293], [5.703, 1.695, 19.456], [2.209, 5.674, 23.291], [9.214, 9.546, 21.834], [7.459, 1.709, 22.93], [4.129, 1.941, 17.56], [7.46, 6.958, 22.927], [0.605, 0.483, 19.273], [8.874, 8.26, 15.826], [3.715, 7.162, 17.37], [3.961, 1.711, 22.924], [3.96, 3.177, 21.535], [4.06, 0.489, 19.157], [5.772, 4.542, 19.68], [9.211, 8.111, 23.362], [9.294, 3.404, 15.817], [7.291, 0.29, 19.204], [5.709, 8.114, 23.349], [3.96, 5.962, 19.068], [3.961, 6.963, 22.919], [0.206, 0.81, 14.783], [5.709, 2.863, 23.358], [7.775, 2.036, 18.166], [0.457, 3.174, 21.534], [9.208, 5.669, 23.298], [7.467, 8.423, 21.537], [9.34, 8.57, 17.669], [9.206, 4.293, 21.827], [9.208, 2.861, 23.355], [2.048, 2.627, 16.241], [2.189, 9.278, 15.808], [7.435, 5.858, 19.272], [2.207, 4.294, 21.827], [0.514, 7.323, 17.585], [2.214, 8.113, 23.348], [1.886, 10.376, 14.274], [9.214, 0.421, 23.306], [9.235, 3.438, 17.853], [2.194, 4.576, 19.73], [2.208, 2.862, 23.354], [2.214, 9.546, 21.823], [7.466, 0.447, 21.349], [3.962, 5.698, 21.342], [0.919, 8.718, 13.452], [0.459, 1.71, 22.926], [2.215, 0.422, 23.291], [5.665, 9.734, 19.788], [5.512, 6.362, 15.706], [5.874, 6.981, 18.686], [5.815, 3.161, 18.076], [5.711, 4.294, 21.829], [7.457, 3.17, 21.534], [0.458, 6.96, 22.926], [9.015, 7.075, 19.06], [0.556, 4.567, 17.758], [7.458, 5.697, 21.345], [0.515, 5.996, 19.156], [3.948, 4.377, 17.828], [2.252, 9.71, 19.552], [0.456, 0.451, 21.345], [0.152, 2.136, 18.331], [5.717, 9.546, 21.824], [5.466, 8.214, 16.986], [8.743, 1.087, 11.871], [8.687, 9.924, 14.354], [0.378, 9.875, 17.653], [2.253, 7.037, 19.394], [4.011, 2.524, 15.524], [1.225, 4.868, 14.74], [7.38, 4.764, 15.068], [0.6, 3.025, 14.9], [1.369, 6.224, 13.329], [8.615, 8.871, 12.425], [2.202, 8.527, 17.677], [-0.094, 2.786, 12.783], [3.186, 3.189, 12.239], [5.773, 9.066, 15.11], [2.373, 2.093, 13.702], [5.09, 2.737, 12.577], [9.165, 4.517, 19.662], [7.293, 9.357, 17.728], [6.833, 2.001, 11.967], [5.546, 5.6, 13.341], [5.958, 3.077, 16.0], [2.358, 1.693, 19.442], [9.199, 10.02, 19.628]]}, "run_times": ["melt and quench of 2 cells with the learned potential PET-MAD, 64 runs (167 atoms): 2,457 to 5,868 s each on 4 vCPUs (AMD EPYC, Intel Xeon).", "r²SCAN relaxation, 128 runs (167 atoms): 83 to 925 s each on 16 vCPUs (AMD EPYC, Intel Xeon).", "HSE06 single point, 4 runs (167 atoms): 431 to 597 s each on 16 vCPUs (AMD EPYC)."]}